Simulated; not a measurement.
{"material": "amorphous SiO₂/largely crystalline HfO₂ with an oxide layer of 75% Li and 25% Ta", "family": "dipole layers between amorphous silica and largely crystalline hafnia", "design": {"dopant": "Ta", "codopant": "Li", "share": 75}, "added_cations_1e14_per_cm2": {"Li": 5.44, "Ta": 1.81}, "method": "Learned potentials made this structure. NEP89 quenched the two films, and PET-MAD relaxed them, and then, with every mass set to 25 u, melted the middle of the stack at 5000 K, held it at 3200 K for 4.5 ps, cooled it to 1400 K in 9 ps and then to 100 K, and relaxed it. r²SCAN at 500 eV (PAW, Γ point, dipole correction) then relaxed it for up to 12 steps, towards 0.12 eV/Å. Atoms tagged 0 stayed where the potentials put them, and those tagged 2 moved as one body. The undoped stacks' and crystalline oxides' values were calculated beforehand in the DFT code, with the same PAW files. A threshold shift is the vacuum step of a blank, which is the same stack with a layer of HfO₂, less this stack's.", "check_against_measurements": "This method missed its check: for six elements, differences between mean shifts were 0.32 V off, where 0.25 was allowed and predicting no change gives 0.44. That supports a large change's direction, and not its size. The other quantities are unchecked. No measured shift was compared for Li.", "limits": "There is no silicon channel, gate metal or fixed charge, and the layer was put at the interface by hand. The potentials have no explicit long-range electrostatics. PET-MAD's energies favour large dipoles more than r²SCAN's do, so it probably exaggerates differences between layers. The slab's free faces can set its gap. The melt's height is fixed by an assumed volume for each oxide, which the added thickness mostly repeats.", "note": "This is one small glass. Its step scatters from glass to glass by 0.6 to 1.2 V, depending on the layer, so only the mean of many is a prediction. A state's shares are as the DFT code divides it among the atoms, and another division would give other shares.", "zero_of_the_shifts": "The blank only adds HfO₂ to HfO₂, which should shift nothing, yet its vacuum step lies 0.26 ± 0.05 V from that of the stack with no layer, for an unknown cause. So the zero of these shifts is unsure by about that much, and those from the blank were mostly more negative than the measured ones.", "threshold_shift_of_all_cells_V": {"mean": -0.899, "standard_error": 0.077, "cells": 127, "mean_from_the_stack_with_no_layer": -0.644}, "r2SCAN": {"vacuum_step_hafnia_less_silica_eV": 0.158, "slab_gap_eV": 4.07, "highest_filled_state_shares": {"O": 0.95, "Si": 0.0, "Hf": 0.04, "Li": 0.0, "Ta": 0.0}, "lowest_empty_state_shares": {"O": 0.38, "Si": 0.03, "Hf": 0.04, "Li": 0.01, "Ta": 0.55}, "threshold_shift_V": -1.934, "largest_force_left_eV_per_angstrom": 0.085, "dopants": {"Li": {"effective_coordination_number": 3.54, "oxygen_bond_angstrom": 2.009, "share_of_its_oxygens_on_Si": 0.59, "share_of_its_oxygens_on_Hf": 0.5}, "Ta": {"effective_coordination_number": 4.82, "oxygen_bond_angstrom": 1.942, "share_of_its_oxygens_on_Si": 0.6, "share_of_its_oxygens_on_Hf": 0.3}}, "Si_O_Si_bridges": 41, "oxygens_on_one_Si": 14, "O_O_bonds": 0}, "structure_from_the_learned_potentials": {"cell_angstrom": [10.5, 10.5, 29.0], "elements": "O O Si O Si Si Si O O O O Si O O O O O O O Si O Si O Si O Si Si O O Si O Si O O O O O Si O O Si O Si Si O O Si O O O O Si Si O O O Si O Si O O O O O O O O Si O Si Si O O O O O Hf O O Hf Hf Hf O O Hf O O O O O Hf O O Hf Hf Hf Hf O O O O O Hf O Hf O O O Hf O O O O O O O Hf Hf Hf Hf Hf O Hf Hf O O O O O O Hf O O Hf O O O Hf O O Hf O O O Li O Ta O Li O O Li O O O Li Ta O Li Li", "tags": "1010111001001001011010101001001001000011101110100000010011100111011000101121211111112112222112121211112112212112222211111121211111112111122111111111111111111111", "positions_angstrom": [[2.534, 5.647, 13.79], [4.858, 1.587, 7.918], [4.945, 6.734, 9.812], [4.294, 5.002, 6.996], [0.268, 8.434, 14.552], [1.349, 4.644, 13.398], [3.144, 8.864, 12.429], [9.667, 4.363, 6.401], [8.791, 8.791, 8.544], [1.872, 3.072, 13.395], [9.619, 6.216, 8.064], [8.195, 3.984, 7.022], [4.066, 5.615, 10.581], [8.882, 0.385, 5.449], [7.023, 5.058, 6.665], [8.098, 2.634, 10.969], [2.601, 3.229, 6.185], [0.073, 4.642, 14.47], [5.972, 3.787, 10.24], [2.325, 1.642, 6.286], [5.853, 2.137, 14.825], [7.65, 1.052, 6.295], [8.017, 0.839, 16.872], [9.894, 7.629, 8.8], [0.313, 1.158, 12.331], [5.708, 5.776, 7.253], [1.197, 8.036, 6.525], [0.739, 5.498, 12.059], [0.794, 8.129, 8.122], [0.125, 5.529, 6.97], [3.694, 1.317, 10.264], [8.999, 10.402, 8.55], [2.305, 1.253, 7.889], [4.091, 7.947, 13.354], [0.942, 1.291, 5.543], [7.701, 0.554, 7.847], [5.988, 5.991, 8.841], [3.509, 1.893, 8.795], [6.276, 0.625, 10.566], [6.012, 7.426, 10.813], [4.983, 4.471, 11.331], [0.524, 9.231, 5.672], [4.776, 0.494, 11.187], [9.807, 3.549, 15.478], [7.776, 7.347, 12.767], [8.339, 3.732, 8.618], [0.685, 7.096, 11.748], [3.242, 3.494, 8.805], [4.696, 9.592, 7.361], [5.389, 7.23, 6.592], [7.774, 2.646, 6.242], [4.857, 0.524, 6.66], [4.173, 8.086, 7.269], [7.908, 5.387, 10.82], [3.883, 7.493, 8.763], [3.593, 0.827, 5.676], [7.616, 3.91, 10.121], [2.301, 10.019, 13.157], [7.007, 6.445, 11.727], [1.544, 5.079, 7.63], [6.196, 0.616, 5.762], [5.847, 5.428, 12.419], [4.202, 3.474, 12.248], [10.308, 7.408, 10.37], [0.556, 6.672, 5.904], [8.95, 0.343, 10.096], [10.48, 10.048, 14.524], [10.387, 0.167, 6.029], [2.803, 8.039, 6.408], [2.924, 4.26, 7.4], [7.806, 1.02, 11.116], [10.269, 0.291, 7.64], [5.078, 2.726, 20.261], [8.453, 1.006, 20.66], [6.071, 4.47, 21.727], [4.509, 9.365, 16.86], [1.796, 6.217, 22.704], [5.02, 6.241, 20.281], [2.866, 7.77, 18.872], [1.562, 6.114, 19.055], [4.449, 6.183, 14.233], [3.424, 0.779, 16.998], [2.031, 9.948, 16.903], [8.449, 8.018, 20.694], [9.481, 0.968, 22.482], [7.864, 2.926, 18.57], [7.362, 7.954, 16.998], [6.069, 0.97, 21.734], [8.267, 2.718, 22.828], [3.126, 7.968, 22.665], [6.959, 6.223, 21.109], [2.673, 2.837, 17.074], [9.545, 7.646, 15.297], [1.796, 9.714, 22.707], [3.963, 8.034, 20.779], [6.96, 2.719, 21.109], [1.803, 2.753, 18.94], [8.265, 6.212, 22.824], [9.844, 9.501, 18.352], [7.653, 6.066, 19.1], [6.379, 6.343, 14.932], [3.093, 1.115, 18.967], [9.483, 4.468, 22.469], [0.013, 2.093, 15.164], [6.784, 2.714, 16.731], [3.122, 0.966, 22.655], [0.045, 2.71, 21.765], [2.145, 7.862, 11.47], [6.96, 9.72, 21.112], [8.475, 4.325, 20.748], [2.542, 6.219, 20.875], [8.265, 9.714, 22.834], [0.044, 6.216, 21.768], [0.043, 9.714, 21.777], [6.069, 7.97, 21.736], [0.756, 4.463, 23.541], [4.127, 4.478, 20.857], [4.025, 0.902, 20.809], [6.462, 9.883, 17.006], [9.132, 4.606, 18.776], [3.67, 4.632, 16.938], [9.961, 4.311, 16.914], [9.481, 7.968, 22.477], [7.617, 7.804, 14.766], [3.124, 4.47, 22.653], [10.151, 6.606, 18.517], [3.098, 1.337, 14.923], [2.649, 9.715, 20.928], [4.821, 0.987, 12.715], [0.54, 4.365, 19.481], [2.839, 8.136, 16.862], [5.032, 9.706, 20.234], [0.756, 0.968, 23.551], [9.026, 0.756, 18.647], [6.863, 9.614, 15.024], [4.189, 6.591, 16.186], [1.983, 5.956, 17.122], [1.795, 2.715, 22.702], [0.755, 7.963, 23.549], [7.31, 9.733, 18.989], [8.642, 7.97, 18.614], [1.589, 7.885, 15.246], [0.14, 1.819, 18.58], [2.581, 2.744, 20.855], [2.39, 8.463, 9.688], [3.142, 4.558, 18.975], [4.266, 2.483, 13.956], [8.21, 3.31, 15.403], [9.664, 10.128, 12.441], [4.064, 9.5, 11.194], [5.626, 4.289, 17.238], [6.194, 6.225, 16.892], [4.183, 4.151, 14.951], [0.085, 8.01, 12.948], [7.996, 0.452, 12.574], [0.34, 6.056, 16.081], [1.182, 1.094, 13.845], [5.471, 1.215, 17.288], [9.103, 0.714, 15.28], [6.539, 0.524, 13.748]]}, "structure_after_r2SCAN": {"cell_angstrom": [10.5, 10.5, 29.0], "elements": "O O Si O Si Si Si O O O O Si O O O O O O O Si O Si O Si O Si Si O O Si O Si O O O O O Si O O Si O Si Si O O Si O O O O Si Si O O O Si O Si O O O O O O O O Si O Si Si O O O O O Hf O O Hf Hf Hf O O Hf O O O O O Hf O O Hf Hf Hf Hf O O O O O Hf O Hf O O O Hf O O O O O O O Hf Hf Hf Hf Hf O Hf Hf O O O O O O Hf O O Hf O O O Hf O O Hf O O O Li O Ta O Li O O Li O O O Li Ta O Li Li", "tags": "1010111001001001011010101001001001000011101110100000010011100111011000101121211111112112222112121211112112212112222211111121211111112111122111111111111111111111", "positions_angstrom": [[2.456, 5.578, 13.666], [4.858, 1.587, 7.918], [4.936, 6.727, 9.81], [4.294, 5.002, 6.996], [0.197, 8.371, 14.49], [1.265, 4.574, 13.289], [3.104, 8.796, 12.378], [9.667, 4.363, 6.401], [8.791, 8.791, 8.544], [1.778, 3.002, 13.265], [9.619, 6.216, 8.064], [8.195, 3.984, 7.022], [4.046, 5.591, 10.535], [8.882, 0.385, 5.449], [7.023, 5.058, 6.665], [8.041, 2.584, 10.957], [2.601, 3.229, 6.185], [-0.01, 4.569, 14.359], [5.946, 3.752, 10.164], [2.325, 1.642, 6.286], [5.784, 2.1, 14.702], [7.65, 1.052, 6.295], [7.909, 0.756, 16.736], [9.894, 7.629, 8.8], [0.265, 1.056, 12.217], [5.708, 5.776, 7.253], [1.197, 8.036, 6.525], [0.655, 5.427, 11.953], [0.794, 8.129, 8.122], [0.125, 5.529, 6.97], [3.68, 1.267, 10.237], [8.999, 10.402, 8.55], [2.305, 1.253, 7.889], [4.061, 7.892, 13.296], [0.942, 1.291, 5.543], [7.701, 0.554, 7.847], [5.988, 5.991, 8.841], [3.509, 1.893, 8.795], [6.257, 0.537, 10.521], [6.002, 7.399, 10.82], [4.95, 4.424, 11.261], [0.524, 9.231, 5.672], [4.751, 0.402, 11.13], [9.716, 3.476, 15.363], [7.77, 7.271, 12.743], [8.339, 3.732, 8.618], [0.648, 7.035, 11.711], [3.242, 3.494, 8.805], [4.696, 9.592, 7.361], [5.389, 7.23, 6.592], [7.774, 2.646, 6.242], [4.857, 0.524, 6.66], [4.173, 8.086, 7.269], [7.894, 5.335, 10.803], [3.883, 7.493, 8.763], [3.593, 0.827, 5.676], [7.593, 3.87, 10.106], [2.259, 9.961, 13.072], [6.987, 6.383, 11.71], [1.544, 5.079, 7.63], [6.196, 0.616, 5.762], [5.816, 5.353, 12.358], [4.153, 3.403, 12.134], [10.274, 7.401, 10.354], [0.556, 6.672, 5.904], [8.939, 0.329, 10.091], [10.409, 9.986, 14.433], [10.387, 0.167, 6.029], [2.803, 8.039, 6.408], [2.924, 4.26, 7.4], [7.77, 0.969, 11.099], [10.269, 0.291, 7.64], [4.939, 2.638, 20.13], [8.306, 0.921, 20.529], [5.921, 4.381, 21.6], [4.397, 9.285, 16.765], [1.646, 6.127, 22.577], [4.883, 6.15, 20.15], [2.727, 7.693, 18.768], [1.438, 6.029, 18.942], [4.376, 6.108, 14.162], [3.316, 0.709, 16.882], [1.925, 9.883, 16.751], [8.299, 7.93, 20.574], [9.331, 0.878, 22.354], [7.753, 2.846, 18.431], [7.252, 7.867, 16.892], [5.92, 0.88, 21.607], [8.117, 2.628, 22.701], [2.976, 7.879, 22.538], [6.809, 6.133, 20.982], [2.549, 2.76, 16.95], [9.482, 7.587, 15.244], [1.646, 9.624, 22.58], [3.821, 7.945, 20.666], [6.81, 2.629, 20.982], [1.676, 2.669, 18.819], [8.115, 6.123, 22.697], [9.722, 9.422, 18.258], [7.516, 5.981, 18.969], [6.298, 6.244, 14.851], [2.972, 1.033, 18.835], [9.333, 4.379, 22.342], [-0.069, 2.024, 15.051], [6.695, 2.637, 16.612], [2.972, 0.876, 22.528], [-0.105, 2.62, 21.638], [2.115, 7.78, 11.433], [6.81, 9.63, 20.985], [8.327, 4.238, 20.618], [2.413, 6.126, 20.76], [8.115, 9.624, 22.708], [-0.106, 6.126, 21.641], [-0.106, 9.624, 21.65], [5.919, 7.88, 21.609], [0.606, 4.374, 23.414], [3.986, 4.388, 20.746], [3.88, 0.811, 20.694], [6.342, 9.806, 16.895], [9.016, 4.531, 18.666], [3.548, 4.55, 16.842], [9.864, 4.234, 16.801], [9.332, 7.879, 22.35], [7.537, 7.713, 14.739], [2.974, 4.38, 22.526], [10.024, 6.523, 18.422], [3.02, 1.288, 14.807], [2.5, 9.626, 20.802], [4.774, 0.893, 12.65], [0.415, 4.282, 19.372], [2.74, 8.072, 16.773], [4.888, 9.615, 20.104], [0.606, 0.879, 23.424], [8.901, 0.674, 18.525], [6.746, 9.51, 14.917], [4.08, 6.511, 16.087], [1.864, 5.873, 17.014], [1.645, 2.626, 22.575], [0.605, 7.873, 23.422], [7.176, 9.65, 18.863], [8.526, 7.892, 18.51], [1.536, 7.812, 15.13], [0.012, 1.738, 18.474], [2.443, 2.652, 20.733], [2.398, 8.488, 9.703], [3.016, 4.472, 18.857], [4.198, 2.426, 13.849], [8.123, 3.235, 15.274], [9.609, 10.029, 12.422], [4.011, 9.419, 11.109], [5.506, 4.197, 17.113], [6.1, 6.12, 16.832], [4.063, 4.077, 14.842], [0.028, 7.947, 12.89], [7.956, 0.398, 12.555], [0.234, 5.975, 15.974], [1.112, 1.034, 13.742], [5.364, 1.142, 17.13], [9.012, 0.661, 15.158], [6.454, 0.443, 13.683]]}, "run_times": ["melt and quench of 2 cells with the learned potential PET-MAD, 64 runs (160 atoms): 2,686 to 5,239 s each on 4 vCPUs (AMD EPYC, Intel Xeon).", "r²SCAN relaxation, 127 runs (160 atoms): 99 to 911 s each on 16 vCPUs (AMD EPYC, Intel Xeon).", "HSE06 single point, 3 runs (160 atoms): 622 to 738 s each on 16 vCPUs (Intel Xeon)."]}